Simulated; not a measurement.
{"formula": "Bi2PtO4", "space_group": "P4/ncc", "property": "optical response and colour of a metal", "method": {"name": "r²SCAN", "program": "dft", "known_error": "In our tests on 21 metals, its reflectance near 633 nm missed the measured one by 4 percentage points in the median, but by 19 to 28 in copper, TiN and AuAl₂, and in an earlier test by 38 in VN."}, "notes": ["The spectrum is that of independent particles, without local fields or spin–orbit coupling. The free electrons' damping isn't calculated, but taken as 0.1 eV. The transitions between bands are smeared by 0.1 eV, and their lifetimes, which would smooth peaks and dips, are left out.", "A reflectance is a flat surface's at normal incidence, and the colour is that of its mirror reflection in daylight. They and ε are means over polarisations. The film is free-standing and has that mean ε, and the sunlight is AM1.5G. The sphere is far smaller than the wavelength, and a value for a range is a mean over photon energy.", "The lowest plasmon is taken as the first energy at which ε₁ rises through zero with an ε₂ under 2, or under 5 if that zero is sharp."], "structure": {"origin_choice": 2, "cell": {"a": 8.732, "c": 5.926}, "sites": [["Bi", "8f", 0.0791, 0.9209, 0.25], ["Pt", "4c", 0.25, 0.25, 0.0816], ["O", "16g", 0.0456, 0.1386, 0.0867]], "relaxed_in": "r²SCAN", "starting_structure": "a calculated one from the Open Quantum Materials Database"}, "values": {"unscreened_plasma_energy_of_free_electrons_eV": 1.61, "least_unscreened_plasma_energy_over_polarisations_eV": 1.05, "polarisation_of_plasmon_and_onset": "along c", "lowest_plasmon_eV": null, "interband_onset_eV": null, "reflectance_percent": {"450 nm": 24, "550 nm": 22, "633 nm": 20, "650 nm": 20}, "permittivity_at_633_nm": {"ε1": 6.7, "ε2": 1.1}, "interband_ε2": {"0.5 eV": 1.9, "0.75 eV": 2.8, "1 eV": 3.3, "1.25 eV": 1.5, "1.5 eV": 1.2, "2 eV": 1.1, "3 eV": 3.5, "5 eV": 5.9}, "colour_CIELAB": {"L*": 54, "a*": -2, "b*": -3, "C*": 4}, "sunlight_absorbed_by_an_opaque_piece_percent": 78, "daylight_through_a_10_nm_film_percent": 76, "width_of_hyperbolic_range_eV": 0.13, "absorption_of_a_small_sphere_in_water_um2_per_um3": {"400 to 700 nm": 4.8, "700 to 1350 nm": 4.7}, "mean_interband_ε2_from_800_to_2500_nm": 2.3}, "ground_state": {"method": "r²SCAN", "program": "dft", "energy_above_hull_meV_per_atom": 27, "magnetic_order": "none"}, "notes_on_the_results": {"notes": ["The free electrons' plasma energy is 1.61 eV (1.0 across c and 2.4 along c). The plasmon is given for light polarised along c, where the crystal conducts best. That polarisation's ε₁ first rises through zero at 0.74 eV, but with an ε₂ of 7.3 that is too damped to count as a plasmon. That polarisation has no plasmon up to 23 eV.", "Up to 8 eV, the mean ε₂ of the transitions between bands has local peaks of 4.7 at 0.9 eV, 4.9 at 3.6 eV and 8.1 at 6.3 eV. For light polarised along c, the ε₂ of the transitions between bands is already over 1 at 0.3 eV, the lowest energy that is looked at, so no onset is given.", "At 633 nm, depending on the polarisation, it reflects 22% across c and 16% along c, a contrast of 5 points by the unrounded values.", "Between 0.5 and 5 eV, a small sphere of it in water absorbs with its most prominent peak at 3.72 eV, where its cross-section for each volume is 18 μm² per μm³ and ε is 4.4 + 5.5i for the polarisation that absorbs most. By 5 eV that cross-section has risen further, to 23. The sphere's plasmon needs ε₁ near −3.5 and a small ε₂.", "From 0.42 eV to 0.55 eV the crystal is hyperbolic: ε₁ is negative for one polarisation and positive for another, and in both larger in size than ε₂. The loss matters least at 0.44 eV, where ε is 2.3 + 1.3i across c and −20 + 12i along c. Its lower end is set by the positive ε₁, and just beyond it ε is 1.5 + 1.6i across c. Its upper end is set by the negative ε₁, and just beyond it ε is −8.3 + 8.6i along c."]}, "run_times": {"this_property": ["r²SCAN single point with independent-particle optics (28 atoms, 128 k-points, 301 bands, k·p interpolation between the k-points): 90 s on 16 vCPUs (AMD EPYC)."]}}